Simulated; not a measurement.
{"formula": "C9H14N2O2", "space_group": "P-1", "property": "relaxed structure and formation energy", "method": {"name": "r²SCAN+rVV10", "program": "dft", "known_error": "On molecular and organic crystals with hydrogen in our tests, none with a Hubbard U, it put 14 formation energies 0.1 eV per atom below their measured enthalpies, and made volumes 5% too small, on average. Its competing phases and elements may have used any of our builds. Put on one zero, their energies agreed within 0.13 meV per atom in nine of ten, but about one magnetic run in fifty ended in another state."}, "notes": ["The hull is built from a list of measured and predicted phases of these elements, in the same method. Most of those were relaxed by a learned potential and then loosely by DFT, which in a few left the potential's cell as it was.", "The formation energy leaves out zero-point energy, which matters with so much hydrogen, and in our tests those of compounds rich in N–H bonds lay 0.06 to 0.19 eV per atom below their measured enthalpies.", "The cohesive energy is relative to free atoms, and not to free molecules.", "An organic compound can lie far above the hull and still keep, since its bonds change only over high barriers.", "The groups are judged by their atoms' distances, and leave out bonds to metals.", "A label such as C1 counts that element's sites, in the structure's order.", "The formation energy is relative to graphite, H₂ molecules, O₂ molecules and N₂ molecules.", "Our list of phases has no other structure of this formula, so none was compared.", "In a crystal of molecules, the gap in r²SCAN+rVV10 was typically 35 to 45% narrower than by G₀W₀ in our tests."], "structure": {"cell": {"a": 5.69, "b": 7.818, "c": 9.963, "alpha": 78.96, "beta": 89.28, "gamma": 82.06}, "sites": [["C", "2i", 0.0042, 0.3084, 0.2861], ["C", "2i", 0.0303, 0.1774, 0.7959], ["C", "2i", 0.0751, 0.6294, 0.2326], ["C", "2i", 0.1144, 0.4992, 0.7434], ["C", "2i", 0.2222, 0.1287, 0.9072], ["C", "2i", 0.2348, 0.5769, 0.118], ["C", "2i", 0.2402, 0.5831, 0.3587], ["C", "2i", 0.2736, 0.3094, 0.2833], ["C", "2i", 0.4162, 0.1285, 0.3114], ["H", "2i", 0.0432, 0.7597, 0.6133], ["H", "2i", 0.0446, 0.762, 0.7917], ["H", "2i", 0.1001, 0.1446, 0.6997], ["H", "2i", 0.1144, 0.9002, 0.1758], ["H", "2i", 0.1605, 0.1763, 0.9994], ["H", "2i", 0.2247, 0.4681, 0.6585], ["H", "2i", 0.2274, 0.4735, 0.8346], ["H", "2i", 0.2671, -0.0139, 0.9346], ["H", "2i", 0.3843, 0.1842, 0.8749], ["H", "2i", 0.3599, 0.0522, 0.4066], ["H", "2i", 0.3868, 0.0591, 0.2294], ["H", "2i", 0.3945, 0.8635, 0.6819], ["H", "2i", 0.4647, 0.3604, 0.0904], ["H", "2i", 0.4651, 0.3657, 0.4552], ["O", "2i", 0.2769, 0.6804, 0.0131], ["O", "2i", 0.2885, 0.6925, 0.4249], ["N", "2i", 0.3274, 0.4064, 0.1479], ["N", "2i", 0.3281, 0.4115, 0.3853]], "relaxed_in": "r²SCAN+rVV10", "before_relaxation": {"source": "a measured one from the Crystallography Open Database", "space_group": "P-1", "cell": {"a": 5.769, "b": 7.973, "c": 10.132, "alpha": 79.22, "beta": 89.6, "gamma": 81.6}, "sites": [["C", "2i", 0.0127, 0.3164, 0.2845], ["C", "2i", 0.0221, 0.1789, 0.7959], ["C", "2i", 0.0823, 0.6306, 0.2321], ["C", "2i", 0.1054, 0.4941, 0.7449], ["C", "2i", 0.212, 0.1287, 0.9062], ["C", "2i", 0.2398, 0.5778, 0.1191], ["C", "2i", 0.2449, 0.5841, 0.3567], ["C", "2i", 0.279, 0.3149, 0.2816], ["C", "2i", 0.4197, 0.1365, 0.3094], ["H", "2i", 0.0334, 0.7419, 0.6263], ["H", "2i", 0.0364, 0.7456, 0.7842], ["H", "2i", 0.0894, 0.1484, 0.7119], ["H", "2i", 0.1057, 0.8905, 0.1786], ["H", "2i", 0.1536, 0.1723, 0.9877], ["H", "2i", 0.2042, 0.47, 0.6684], ["H", "2i", 0.2082, 0.474, 0.8259], ["H", "2i", 0.2519, 0.0012, 0.9281], ["H", "2i", 0.3538, 0.1801, 0.8745], ["H", "2i", 0.3759, 0.0735, 0.3968], ["H", "2i", 0.3871, 0.0739, 0.2382], ["H", "2i", 0.4122, 0.8542, 0.6887], ["H", "2i", 0.4179, 0.3595, 0.0914], ["H", "2i", 0.4226, 0.369, 0.4533], ["O", "2i", 0.2797, 0.6783, 0.016], ["O", "2i", 0.2886, 0.69, 0.4245], ["N", "2i", 0.3312, 0.41, 0.1487], ["N", "2i", 0.335, 0.416, 0.3814]]}}, "values": {"formation_energy_eV_per_atom": -0.296, "energy_above_hull_meV_per_atom": 102, "cohesive_energy_eV_per_atom": 4.64, "band_gap_eV": 4.67, "gap_is_direct": false, "least_direct_gap_eV": 4.76, "density_g_per_cm3": 1.4, "volume_Å3_per_atom": 7.98, "magnetic_order": "none", "covalent_groups_of_non_metals_per_formula_unit": {"C9H14N2O2": 1}, "dimensions_of_bonding": 0, "is_polar": false, "nearest_neighbours_Å": {"H–N": 1.03, "C–H": 1.09, "C–O": 1.24, "C–N": 1.34, "C–C": 1.51}, "neighbours": {"C1, C2 and C4": "2 H at 1.09 Å (106 to 109° apart) and 2 C at 1.52 to 1.56 Å (C–C–C 108 to 114°)", "C3": "4 C (1 at 1.52, 2 at 1.53 and 1 at 1.56 Å)", "C5 and C9": "3 H at 1.09 Å and 1 C at 1.51 to 1.52 Å", "C6 and C7": "1 O at 1.24 Å, 1 N at 1.34 Å (O–C–N 125°) and 1 C at 1.53 Å", "C8": "2 N at 1.47 Å and 2 C at 1.51 and 1.53 Å", "H1, H2, H3, H4, H5, H6, H7, H8, H9, H10, H11 and H12": "1 C at 1.09 Å", "H13 and H14": "1 N at 1.03 Å, facing 1 O at 1.81 Å (N–H···O 169 to 174°)", "O1 and O2": "1 C at 1.24 Å", "N1 and N2": "1 H at 1.03 Å and 2 C at 1.34 to 1.47 Å (C–N–C 116°)"}, "lowest_mixture_of_other_formulas": [{"formula": "NH3·H2O", "space_group": "Pbca", "share_of_atoms": 0.518, "formation_energy_eV_per_atom": -0.675}, {"formula": "C", "share_of_atoms": 0.296}, {"formula": "CH4", "space_group": "I-43m", "share_of_atoms": 0.185, "formation_energy_eV_per_atom": -0.258, "structure_is_from": "the Materials Project"}], "energy_above_that_mixture_meV_per_atom": 102}, "measured": ["Measured at 90 K: a = 5.769 Å, b = 7.973 Å, c = 10.132 Å, α = 79.22°, β = 89.60° and γ = 81.60° (Brewer et al., Crystal Growth & Design, 2004; COD 4505309). The relaxed volume is 4.9% smaller. In the measured cell, the relaxed fractional coordinates put every atom but H within 0.09 Å of its measured place, and every H within 0.28 Å. A measured place of H is often rough, above all where it was found with X-rays, which hardly see H and put it too near the atom that it is bonded to."], "notes_on_the_results": {"notes": ["DFT reaches this structure both by itself and after a learned potential has taken the relaxation's first steps. No distortion of lower symmetry was looked for, except any that an order of spins or orbitals brings, so the crystal may be unstable against one.", "The strongest bonds, judged by their lengths, form separate C₉H₁₄O₂N₂ groups, and the shortest contact between those is H–O at 1.81 Å. Between atoms other than H it is O–N at 2.83 Å.", "No moments survive from a start with parallel spins.", "The band gap is indirect, from the zone-boundary point k = (0.5, 0, 0) to the zone-boundary point k = (0, 0, 0.5). The least direct gap lies at a point near k = (0.13, −0.07, 0.11). Here k is in the reciprocal axes of the conventional cell."]}, "run_times": {"relaxation_and_ground_state": ["The learned potential PET-MAD, first guess at the structure, which DFT may not use (54 atoms): 49 s on 4 vCPUs (AMD EPYC).", "r²SCAN+rVV10 single point, 2 runs (54 atoms, 24 k-points, spin-polarised): 10 to 13 s each on 16 vCPUs.", "r²SCAN+rVV10 relaxation, 4 runs (54 atoms): from 13 s (18 k-points, 7 steps) to 20 s (96 k-points, 2 steps) on 16 vCPUs (AMD EPYC), summing to 67 s.", "r²SCAN+rVV10 single point with band energies, 2 runs (54 atoms, 24 k-points): 16 s (bands at 81 k-points) and 21 s (bands at 125 k-points) on 16 vCPUs (AMD EPYC).", "Together these used 37 vCPU-minutes."]}}